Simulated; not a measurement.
{"formula": "NpIClF", "space_group": "R3m", "property": "relaxed structure and formation energy", "method": {"name": "r²SCAN+rVV10", "program": "dft", "known_error": "On compounds of Pa to Cm in our tests, with or without rVV10, it missed over 50 measured formation enthalpies by 0.07 to 0.08 eV per atom and 147 volumes by 2.2% on average. Its competing phases and elements may have used any of our builds."}, "notes": ["A learned potential took the relaxation's first steps, and DFT finished it. No distortion of lower symmetry was looked for, except any that an order of spins or orbitals brings, so the crystal may be unstable against one.", "The values with spin–orbit coupling rest on a further run, with no atom moved and the spins started along c. All the others leave it out. With Pa to Cm we haven't tested the coupling's effect on the formation energy against measurement, and it can differ much between functionals and between programs.", "In our tests the cohesive energies of Th to Cm missed by up to 1 eV per atom.", "Our list of phases has no other structure of this formula, so none was compared.", "A partly filled 5f shell has several states in r²SCAN, and a calculation can end in one that is up to 0.1 eV per atom above the lowest, with another gap and another ranking of the magnetic orders.", "The moments on neptunium are the spins alone, without the orbital moment, which opposes the spin and is usually as large or larger. The real moments on neptunium, and their order, may be quite different, or they may vanish.", "Neptunium has no stable isotope, so this crystal is radioactive.", "With spin–orbit coupling a gap in r²SCAN+rVV10 is usually too narrow, so it needn't be nearer the real one than the gap without.", "r²SCAN+rVV10 can choose the wrong magnetic order, or give one to a crystal that really has none."], "caution": "Some of these results are doubtful; see the notes after them.", "structure": {"cell": {"a": 4.17, "c": 21.192}, "sites": [["Np", "3a", 0, 0, 0], ["I", "3a", 0, 0, 0.4389], ["Cl", "3a", 0, 0, 0.254], ["F", "3a", 0, 0, 0.667]], "relaxed_in": "r²SCAN+rVV10", "before_relaxation": {"source": "a calculated one from the Alexandria database", "space_group": "R3m", "cell": {"a": 4.184, "c": 23.102}, "sites": [["Np", "3a", 0, 0, 0], ["I", "3a", 0, 0, 0.4302], ["Cl", "3a", 0, 0, 0.2598], ["F", "3a", 0, 0, 0.6669]]}}, "values": {"formation_energy_eV_per_atom": -2.727, "energy_above_hull_meV_per_atom": 0, "cohesive_energy_eV_per_atom": 4.87, "band_gap_eV": 1.98, "gap_is_direct": true, "least_direct_gap_eV": 1.98, "density_g_per_cm3": 6.53, "volume_Å3_per_atom": 26.6, "magnetic_order": "ferromagnetic", "kind_of_order_is_decided_in_this_method": false, "net_moment_μB_per_formula_unit": 4.0, "formation_energy_with_spin_orbit_eV_per_atom": -2.658, "band_gap_with_spin_orbit_eV": 1.76, "dimensions_of_bonding": 2, "is_polar": true, "nearest_neighbours_Å": {"Np–F": 2.41, "Np–Cl": 2.94, "I–F": 3.28}, "neighbours": {"Np": "3 F at 2.41 Å, 3 Cl at 2.94 Å and 3 I at 3.29 Å", "I": "3 F at 3.28 Å and 3 Np at 3.29 Å", "Cl": "3 Np at 2.94 Å", "F": "3 Np at 2.41 Å"}, "lowest_mixture_of_other_formulas": [{"formula": "NpCl3", "space_group": "P6_3/m", "share_of_atoms": 0.333, "formation_energy_eV_per_atom": -2.533, "structure_is_from": "the Materials Project"}, {"formula": "NpF3", "space_group": "P6_3cm", "share_of_atoms": 0.333, "formation_energy_eV_per_atom": -4.224, "structure_is_by_analogy": true}, {"formula": "NpI3", "space_group": "Cmcm", "share_of_atoms": 0.333, "formation_energy_eV_per_atom": -1.425, "structure_is_from": "the Materials Project"}], "energy_above_that_mixture_meV_per_atom": 0}, "notes_on_the_results": {"notes": ["The hull is built from a list of measured and predicted phases of these elements, in the same method. Most of those were relaxed by a learned potential and then loosely by DFT, which in a few left the potential's cell as it was. Where a further search of such a phase's structure and magnetic order ended lower and lowers the hull, that result counts.", "Through its 3 I, 3 Cl and 3 F, Np shares faces with 6 Np.", "The strongest bonds, judged by their lengths, form layers, and the shortest contact between those is I–Cl at 3.96 Å.", "The formation energy is relative to α-Np, solid I₂, Cl₂ molecules and F₂ molecules.", "The magnetic order is undecided, since the lowest states are too close to rank with confidence.", "The band gap is direct, at a point near k = (0, 0.13, 0.87). Both edges of the gap belong to the majority spin. The valence bands are as high at Γ, to within 0.01 eV. The conduction bands are as low at a point near k = (0, 0.13, 1.27), to within 0.01 eV. r²SCAN puts the filled 5f levels of neptunium too high and the empty ones too low, so the real gap may be much wider than r²SCAN's, as it was by 1.5 to 2 eV in our tests of three dioxides. Here k is in the reciprocal axes of the conventional cell."]}, "run_times": {"relaxation_and_ground_state": ["The learned potential PET-OMat, first guess at the structure, which DFT may not use (4 atoms): 5 s on 4 vCPUs (AMD EPYC).", "r²SCAN+rVV10 single point, 14 runs (spin-polarised): from 21 s (4 atoms, 98 k-points, light settings) to 2.3 min (16 atoms, 16 k-points, light settings) on 4 vCPUs (Intel Xeon), summing to 11 min.", "r²SCAN+rVV10 single point (16 atoms, 64 k-points, spin-polarised, light settings): 94 s on 16 vCPUs (Intel Xeon).", "r²SCAN+rVV10 relaxation, 2 runs (4 atoms, spin-polarised): 72 s (108 k-points, 2 steps) and 3.7 min (100 k-points, 10 steps) on 4 vCPUs (Intel Xeon).", "r²SCAN+rVV10 relaxation, 3 runs (spin-polarised, 2 steps): from 34 s (8 atoms, 196 k-points) to 7.6 min (16 atoms, 96 k-points) on 16 vCPUs (Intel Xeon), summing to 8.8 min.", "r²SCAN+rVV10 single point with band energies, 3 runs (4 atoms, spin-polarised): from 51 s (64 k-points, bands at 17 k-points) to 96 s (392 k-points, bands at 69 k-points) on 4 vCPUs (Intel Xeon), summing to 3.9 min.", "r²SCAN+rVV10+SOC single point with band energies (4 atoms, 64 k-points, bands at 17 k-points): 95 s on 4 vCPUs (Intel Xeon).", "r²SCAN+rVV10+SOC single point with band energies (4 atoms, 64 k-points, with a search for the band edges over many further k-points): 65 s on 16 vCPUs (Intel Xeon).", "Together these used 4.5 vCPU-hours."]}}